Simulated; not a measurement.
{"material": "amorphous Ta₀.₆Zn₀.₄O₁.₉ on InAs", "family": "amorphous insulators on silicon, germanium and other cubic channels", "design": {"channel": "InAs", "host": "Ta", "guest": "Zn", "share": 0.4, "nitrogen": 0}, "what": "one cell of amorphous Ta₀.₆Zn₀.₄O₁.₉", "formula": "Ta22Zn15O70", "method": "Quenched from the melt with the learned potential PET-MAD, which also gave the vibrations, and relaxed with its cell in r²SCAN (our DFT code). The gap with vibrations is from one snapshot, so its difference from the gap at rest is noisy. A gap is at Γ. It passes over one filled level for every 20 anions, and up to as many empty ones that are spread over fewer than ten atoms. The optical permittivity is from r²SCAN in VASP.", "check_against_measurements": {"summary": "This method failed its check, against internal photoemission from one group on 12 channels and photoemission from seven groups on silicon. Between channels, a change in the insulator's conduction edge over the channel's valence edge was 0.68 eV off (root mean square), where 0.5 was allowed and predicting no change gives 0.70. A change of insulator was 0.69 eV off for electrons, against 0.64, and 0.87 for holes, against 0.92. Without silica, both were about twice as far off as predicting no change. Against internal photoemission, the conduction edges of insulators other than silica lay 0.5 eV too low on silicon, on average, and 0.5 eV too high on germanium. Barriers for holes were 0.7 eV too high on average, and Al₂O₃'s and HfO₂'s on silicon 0.9 to 2.3 eV too high. Nine of the alloy channels weren't compared, SiGe among them. The channel's gap, which the barrier for electrons subtracts, is unchecked, as are the density, the permittivity and the bonds.", "properties": {}}, "caveats": ["By our own rule, a cell is partly crystallised if its cations' strongest Bragg peak is over half a perfect crystal's. Glassy ones have 0.15 to 0.4 of it, and some lie between.", "The hybrid's gaps of these glasses can miss those of real films by about 2 eV either way. Silica's is 9.9 eV against a measured 8.9 (Afanas'ev and Stesmans, 2000)."], "quench_ps": 14.4, "partly_crystallised": false, "density_g_cm3": 6.716, "optical_permittivity_zz": 3.77, "gap_ev": {"r2scan": 3.857, "hse06": 4.99, "dielectric_dependent_pbe0": 5.902, "dielectric_dependent_pbe0_with_vibrations": 5.617}, "cations": {"Ta": {"anions_around": 5.455, "median_bond_angstrom": 1.96}, "Zn": {"anions_around": 4.0, "median_bond_angstrom": 1.964}}, "largest_force_left_ev_angstrom": 0.628, "structure_from_learned_potential": {"lattice_angstrom": [[11.5, 0.0, 0.0], [0.0, 11.5, 0.0], [0.0, 0.0, 11.5]], "sites_fractional": [["Zn", 0.8932, 0.3651, 0.819], ["Ta", 0.7135, 0.7891, 0.4516], ["Zn", 0.1224, 0.9973, 0.6597], ["O", 0.2877, 0.2702, 0.7294], ["Ta", 0.7875, 0.8754, 0.7522], ["O", 0.2303, 0.7232, 0.1014], ["Ta", 0.5388, 0.5034, 0.1277], ["O", 0.7414, 0.6387, 0.4788], ["O", 0.7783, 0.289, 0.9073], ["O", 0.3668, 0.0647, 0.8122], ["O", 0.3483, 0.1232, 0.1695], ["Zn", 0.1594, 0.5463, 0.7776], ["O", 0.3722, 0.8542, 0.2408], ["O", 0.5706, 0.1671, 0.972], ["O", 0.8228, 0.5087, 0.2643], ["O", 0.1805, 0.919, 0.9538], ["O", 0.1711, 0.2165, 0.0394], ["O", 0.4517, 0.2298, 0.5459], ["Ta", 0.3383, 0.9034, 0.8487], ["Zn", 0.7745, 0.4842, 0.4276], ["Ta", 0.1393, 0.3742, 0.0087], ["Ta", 0.5629, 0.0892, 0.48], ["O", 0.1398, 0.9538, 0.1782], ["O", 0.2426, 0.4924, 0.9312], ["Zn", 0.6607, 0.022, 0.9937], ["O", 0.6865, 0.8365, 0.6237], ["O", 0.8806, 0.8475, 0.4752], ["Ta", 0.5023, 0.3553, 0.4209], ["Zn", 0.2982, 0.5345, 0.305], ["O", 0.9291, 0.4437, 0.4766], ["O", 0.068, 0.9748, 0.5074], ["Zn", 0.4409, 0.1072, 0.041], ["O", 0.1047, 0.1136, 0.7803], ["O", 0.5768, 0.2097, 0.3691], ["O", 0.0103, 0.4347, 0.0772], ["O", 0.5465, 0.4458, 0.2828], ["Ta", 0.7334, 0.771, 0.1314], ["O", 0.5265, 0.6071, 0.6757], ["Ta", 0.3941, 0.6193, 0.577], ["Zn", 0.1039, 0.8058, 0.8481], ["O", 0.059, 0.6433, 0.8707], ["O", 0.8985, 0.1442, 0.4565], ["O", 0.8688, 0.0049, 0.6733], ["O", 0.684, 0.9876, 0.4409], ["Zn", 0.0689, 0.1223, 0.4225], ["Ta", 0.429, 0.1833, 0.7064], ["O", 0.536, 0.2744, 0.7775], ["O", 0.4844, 0.6144, 0.9751], ["O", 0.1648, 0.4923, 0.3899], ["O", 0.3669, 0.6539, 0.4085], ["Ta", 0.3229, 0.6203, 0.0027], ["O", 0.7565, 0.8126, 0.2853], ["O", 0.0263, 0.7756, 0.3005], ["O", 0.1313, 0.1959, 0.2935], ["O", 0.4387, 0.9919, 0.4299], ["O", 0.0677, 0.3462, 0.8582], ["O", 0.6343, 0.8714, 0.0657], ["O", 0.9551, 0.0824, 0.0074], ["O", 0.6326, 0.4655, 0.83], ["O", 0.6885, 0.1752, 0.59], ["Ta", 0.2655, 0.8832, 0.1186], ["O", 0.7313, 0.0856, 0.1288], ["O", 0.8787, 0.5244, 0.769], ["Ta", 0.0659, 0.51, 0.5121], ["Zn", 0.99, 0.8718, 0.1691], ["Ta", 0.053, 0.8141, 0.4489], ["O", 0.4064, 0.791, 0.5764], ["O", 0.2216, 0.8314, 0.432], ["O", 0.5112, 0.0443, 0.642], ["O", 0.2346, 0.3986, 0.1476], ["O", 0.6868, 0.4052, 0.0793], ["O", 0.1298, 0.2025, 0.5577], ["Ta", 0.8435, 0.1517, 0.6067], ["Zn", 0.8438, 0.993, 0.39], ["Ta", 0.8888, 0.6435, 0.8709], ["Zn", 0.5238, 0.8761, 0.658], ["O", 0.3566, 0.3189, 0.3322], ["O", 0.9311, 0.2642, 0.6863], ["O", 0.2627, 0.6032, 0.6615], ["O", 0.8466, 0.5674, 0.0086], ["O", 0.6416, 0.4082, 0.5087], ["O", 0.0462, 0.6721, 0.537], ["O", 0.879, 0.285, 0.1776], ["O", 0.2989, 0.73, 0.8888], ["O", 0.4862, 0.3869, 0.0237], ["Ta", 0.1231, 0.2613, 0.7031], ["Ta", 0.8812, 0.1246, 0.1411], ["Ta", 0.2595, 0.2478, 0.2198], ["Zn", 0.6184, 0.4595, 0.6644], ["O", 0.6483, 0.6287, 0.1346], ["O", 0.8807, 0.797, 0.0644], ["O", 0.714, 0.9711, 0.848], ["O", 0.9314, 0.0168, 0.2543], ["O", 0.3867, 0.9446, 0.0123], ["O", 0.3851, 0.568, 0.1636], ["Ta", 0.8442, 0.4404, 0.1277], ["Ta", 0.6218, 0.3265, 0.9257], ["O", 0.4802, 0.8353, 0.8115], ["O", 0.9345, 0.8098, 0.8003], ["Ta", 0.3862, 0.8306, 0.4049], ["O", 0.5561, 0.7873, 0.4085], ["Zn", 0.5774, 0.649, 0.835], ["Zn", 0.1095, 0.0772, 0.9487], ["O", 0.7374, 0.7222, 0.833], ["O", 0.1101, 0.4323, 0.6531], ["O", 0.2152, 0.8824, 0.7337], ["O", 0.4163, 0.4624, 0.516]]}, "structure_after_r2scan": {"lattice_angstrom": [[11.411, -0.165, -0.131], [-0.165, 11.41, -0.16], [-0.131, -0.16, 11.556]], "sites_fractional": [["Zn", 0.8966, 0.3642, 0.8287], ["Ta", 0.7218, 0.7879, 0.4394], ["Zn", 0.1283, 0.9898, 0.6657], ["O", 0.3037, 0.269, 0.7382], ["Ta", 0.7891, 0.8764, 0.7506], ["O", 0.2591, 0.7574, 0.0925], ["Ta", 0.5236, 0.5017, 0.1366], ["O", 0.7506, 0.638, 0.4624], ["O", 0.7796, 0.3172, 0.9371], ["O", 0.3657, 0.0485, 0.7846], ["O", 0.3411, 0.1049, 0.1511], ["Zn", 0.1696, 0.5882, 0.7908], ["O", 0.3885, 0.872, 0.2428], ["O", 0.5428, 0.1784, 0.9201], ["O", 0.8244, 0.4757, 0.2689], ["O", 0.2062, 0.9408, 0.957], ["O", 0.1781, 0.2229, 0.0435], ["O", 0.4499, 0.2209, 0.5502], ["Ta", 0.3458, 0.8966, 0.8417], ["Zn", 0.7816, 0.4763, 0.436], ["Ta", 0.13, 0.3853, 0.0201], ["Ta", 0.5716, 0.0859, 0.4817], ["O", 0.148, 0.9549, 0.1782], ["O", 0.2329, 0.4991, 0.9525], ["Zn", 0.611, 0.9681, 0.9763], ["O", 0.6958, 0.8323, 0.6139], ["O", 0.8879, 0.8616, 0.4626], ["Ta", 0.4994, 0.3507, 0.4224], ["Zn", 0.2801, 0.5181, 0.3052], ["O", 0.9324, 0.4518, 0.5069], ["O", 0.0865, 0.9769, 0.5092], ["Zn", 0.4394, 0.1319, 0.027], ["O", 0.1138, 0.1159, 0.7751], ["O", 0.5733, 0.2051, 0.3716], ["O", 0.9936, 0.4544, 0.0634], ["O", 0.5284, 0.4395, 0.2881], ["Ta", 0.7491, 0.737, 0.1261], ["O", 0.5104, 0.5974, 0.6809], ["Ta", 0.3866, 0.6136, 0.5711], ["Zn", 0.0995, 0.8283, 0.8673], ["O", 0.0625, 0.6642, 0.8956], ["O", 0.9089, 0.1428, 0.4545], ["O", 0.8737, 0.0065, 0.6746], ["O", 0.6898, 0.9883, 0.4311], ["Zn", 0.0804, 0.1286, 0.4386], ["Ta", 0.4457, 0.1823, 0.7079], ["O", 0.5564, 0.3016, 0.7521], ["O", 0.4874, 0.624, 0.9913], ["O", 0.164, 0.4887, 0.4157], ["O", 0.3683, 0.6454, 0.4019], ["Ta", 0.326, 0.6356, 0.0099], ["O", 0.7657, 0.8045, 0.2741], ["O", 0.0262, 0.7714, 0.2953], ["O", 0.1277, 0.1722, 0.2937], ["O", 0.4425, 0.9846, 0.4432], ["O", 0.068, 0.326, 0.8753], ["O", 0.6491, 0.8218, 0.0459], ["O", 0.9507, 0.0714, 0.9833], ["O", 0.6281, 0.4842, 0.8483], ["O", 0.7005, 0.1818, 0.5826], ["Ta", 0.2901, 0.9258, 0.1225], ["O", 0.7024, 0.075, 0.0791], ["O", 0.8858, 0.5286, 0.8135], ["Ta", 0.0752, 0.5175, 0.5402], ["Zn", 0.0, 0.8699, 0.1654], ["Ta", 0.0554, 0.8154, 0.4441], ["O", 0.4124, 0.7847, 0.5725], ["O", 0.2266, 0.8279, 0.4225], ["O", 0.5361, 0.047, 0.6479], ["O", 0.2006, 0.3936, 0.1779], ["O", 0.6641, 0.3997, 0.0935], ["O", 0.1298, 0.2324, 0.5629], ["Ta", 0.8539, 0.1513, 0.6043], ["Zn", 0.847, 0.0009, 0.3703], ["Ta", 0.8906, 0.6632, 0.8996], ["Zn", 0.5342, 0.8752, 0.6537], ["O", 0.3524, 0.2958, 0.3259], ["O", 0.9335, 0.2654, 0.696], ["O", 0.2432, 0.6062, 0.64], ["O", 0.8124, 0.5858, 0.0356], ["O", 0.6354, 0.4121, 0.5099], ["O", 0.0426, 0.6817, 0.5382], ["O", 0.8768, 0.2691, 0.1534], ["O", 0.301, 0.7164, 0.8716], ["O", 0.4718, 0.3873, 0.0164], ["Ta", 0.1362, 0.2718, 0.7149], ["Ta", 0.857, 0.1104, 0.1037], ["Ta", 0.2455, 0.2336, 0.2155], ["Zn", 0.5952, 0.4484, 0.6741], ["O", 0.6366, 0.6189, 0.1719], ["O", 0.8993, 0.7845, 0.0521], ["O", 0.7017, 0.9679, 0.8385], ["O", 0.908, 0.0106, 0.2201], ["O", 0.4237, 0.9499, 0.9966], ["O", 0.3654, 0.5576, 0.1642], ["Ta", 0.8317, 0.4269, 0.1219], ["Ta", 0.6132, 0.3413, 0.9263], ["O", 0.4891, 0.828, 0.8054], ["O", 0.9364, 0.8191, 0.8098], ["Ta", 0.3904, 0.8224, 0.3997], ["O", 0.5618, 0.7849, 0.4016], ["Zn", 0.5762, 0.6568, 0.84], ["Zn", 0.1115, 0.0908, 0.9419], ["O", 0.7417, 0.7246, 0.8301], ["O", 0.1093, 0.4438, 0.6904], ["O", 0.2075, 0.8691, 0.7398], ["O", 0.4042, 0.452, 0.5138]]}, "run_times": ["r²SCAN and HSE06 on the channel's crystal in our DFT code (8 atoms): 52 s on 16 vCPUs (AMD EPYC).", "melt, quench and vibrations of the glass with PET-MAD, 6 runs (107 atoms): 2,468 to 2,674 s each on 4 vCPUs (AMD EPYC).", "r²SCAN relaxation of the glass in our DFT code, 6 runs (107 atoms): 416 to 2,277 s each on 16 vCPUs (AMD EPYC, Intel Xeon).", "levels of the glass in our DFT code, once with HSE06 and twice with dielectric-dependent PBE0, 6 runs (107 atoms): 409 to 850 s each on 16 vCPUs (Intel Xeon).", "melt and quench of the insulator on the channel with PET-MAD, 10 runs (265 atoms): 716 to 1,541 s each on 16 vCPUs (AMD EPYC, Intel Xeon).", "r²SCAN relaxation of the stack in our DFT code, 10 runs (265 atoms): 433 to 1,535 s each on 16 vCPUs (AMD EPYC, Intel Xeon)."]}